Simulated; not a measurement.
{"formula": "AgCd3Cl8", "space_group": "C2/m", "property": "magnetic ordering temperature, exchange couplings and magnons", "method": {"name": "r²SCAN+rVV10 fit to collinear orders' energies, with a classical Monte Carlo", "program": "The DFT code and UppASD 6.0.2", "known_error": "Our tests had too few crystals with such spins to give its error."}, "notes": ["These values belong to the calculated collinear order, which may well not be the real one, and another order would have others.", "The couplings are from the energies of collinear orders, with the relaxed crystal held. 10 runs were made, in cells of up to 24 atoms. The k-meshes have 32 to 36 points.", "The Curie–Weiss temperature is much rougher than an ordering temperature, and can have the wrong sign where couplings compete.", "With the same couplings, quantum spins S would have mean-field and Curie–Weiss temperatures (S + 1)/S times as large as these classical ones.", "The remaining notes are on the crystal's structure and ground state.", "Without a U, the gap in r²SCAN+rVV10 of a compound with moments on an open d shell can be several times too narrow.", "r²SCAN+rVV10 can choose the wrong magnetic order, or give one to a crystal that really has none."], "caution": "Some of these results are doubtful; see the notes after them.", "structure": {"cell": {"a": 12.183, "b": 7.75, "c": 7.354, "beta": 122.83}, "sites": [["Ag", "2a", 0, 0, 0], ["Cd", "2b", 0, 0.5, 0], ["Cd", "4f", 0.25, 0.25, 0.5], ["Cl", "4i", 0.2384, 0, 0.2337], ["Cl", "4i", 0.2435, 0, 0.7356], ["Cl", "8j", -0.0019, 0.2567, 0.2473]], "relaxed_in": "r²SCAN+rVV10", "starting_structure": "a calculated one from the Alexandria database"}, "values": {"neel_temperature_K": null}, "ground_state": {"method": "r²SCAN+rVV10", "program": "dft", "energy_above_hull_meV_per_atom": 18, "magnetic_order": "antiferromagnetic"}, "notes_on_the_results": {"notes": ["The fit is too poor for any of the figures below to be given as a value. Such a misfit comes from couplings of more than two spins, from orbitals that are filled differently in different orders, or from longer couplings than could be fitted.", "They are fitted to E = −Σ J e·e over pairs of unit vectors, so a positive J favours parallel spins. There are 4 couplings, out to 7.7 Å, which take in those of longer bonds. Of the couplings, 2 are too small to tell from none, and taken as none. The fit misses the energies by 1.8 meV per spin, where those energies span 16 meV per spin. The spins are Ag 1.0 μB, by the orders' net moments. Divalent silver is like divalent copper, for which KCuF₃ came out over four times too warm, and it has hardly been tested here.", "The chief couplings in meV, each with the first atom's number of such neighbours and how their spins lie: Ag–Ag −2.27 (4 at 7.22 Å, opposed), −1.59 (4 at 7.59 Å, opposed).", "All of one atom's couplings add up to: Ag +15.5 meV. In such a sum each counts as positive where it favours this order. In the model, parallel spins lie 15 meV per spin above this order, with the structure held.", "In the model this order is stable against every small turn, so no spiral, canting or other order lies lower.", "In a classical Monte Carlo (UppASD) it orders at 46 K, against 60 K in mean field. The Curie–Weiss temperature is −60 K for these classical spins.", "Magnons, by UppASD's linear spin-wave theory without anisotropy: their band is 31 meV wide, and long waves travel at 24 km/s in the fastest direction and 17 in the slowest."]}, "run_times": {"this_property": ["r²SCAN+rVV10 single point, 10 runs (24 atoms, spin-polarised): from 11 s (36 k-points) to 30 s (32 k-points) on 16 vCPUs, summing to 3.1 min.", "UppASD, classical Heisenberg Monte Carlo temperature scan with the model's ground state and spin waves (2 spins and 8 couplings per cell, supercells of some thousands of spins): 17 s on 16 vCPUs (AMD EPYC).", "Together these used 54 vCPU-minutes."]}}